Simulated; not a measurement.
{"series": "Core levels after adsorption of SiHx on bare Mo(110)", "what_changes": "the number of H", "about": "These values are gathered from the members' own records, and the series may have further members that aren't given here. A pair of members is compared in the methods that have both. The methods disagree on it if two put it in opposite orders, each by more than any stated margin, and it's otherwise too close to tell if one is within that margin. Signs are counted likewise. A percentage is null where the mean size is within the margin. Agreement between methods doesn't show that they're right.", "quantities": [{"quantity": "Si 2p3/2 binding energy from the Fermi level, in eV", "methods_and_checks": ["Plane-wave PAW DFT in VASP 6.6.1, as the difference of total energies with and without a core hole, corrected on a surface for the hole's periodic images. Each functional takes the same structure, which r²SCAN+rVV10 in our DFT code relaxed, mostly from a learned potential's proposal. Each element's binding energies are tied to one measured line, so the functionals' agreement on their size shows little, and it's their changes between members that test them. The runs have a frozen core, and on our test molecules r²SCAN's 2p shifts of Al, Si, P and S were on average 6 to 7% larger than all-electron PySCF's, by up to 0.6 eV, and some metals' were off by as large a share or more. A small shift whose initial- and final-state parts nearly cancel can be off by a larger one. A member with unlike atoms of an element gives the sort that its note names. Unless the quantity names an element, that atom can be of another element from one member to the next, as the one that binds comes first. Outside metals each face has its own zero, its vacuum level, so a change of binding energy between faces includes that of their potentials, and spectra wouldn't show it as it stands. Members can differ in their site and coverage, and their own records have the known errors."], "members": [{"member": "SiH2", "note": "2p3/2 of Si in SiH2, bonded to 2 H, and to 4 Mo of the surface; its sort is unchecked against measurements", "r²SCAN": 99.1, "RPBE": 99.19, "PBEsol": 99.28}, {"member": "SiH3", "note": "2p3/2 of Si in SiH3, bonded to 3 H, and to 3 Mo of the surface; its sort is unchecked against measurements", "r²SCAN": 99.68, "RPBE": 99.73, "PBEsol": 99.78}, {"member": "SiH4", "note": "2p3/2 of Si in SiH4, bonded to 4 H, and to 3 Mo of the surface; its own record has a doubt; its sort is unchecked against measurements", "r²SCAN": 100.09, "RPBE": 100.13, "PBEsol": 100.14}], "agreement": {"margin": 0.1, "all methods": {"on_each_member's_sign": {"agree": 3, "disagree": 0}, "on_each_pair's_order": {"agree": 3, "disagree": 0}}, "RPBE against r²SCAN": {"on_each_member's_sign": {"agree": 3, "disagree": 0}, "on_each_pair's_order": {"agree": 3, "disagree": 0}, "mean_difference": 0.06, "mean_absolute_difference_as_percent_of_the_mean_size": 0.1, "mean_absolute_difference_in_changes_between_members_as_percent_of_their_mean_size": 5.1}, "PBEsol against r²SCAN": {"on_each_member's_sign": {"agree": 3, "disagree": 0}, "on_each_pair's_order": {"agree": 3, "disagree": 0}, "mean_difference": 0.11, "mean_absolute_difference_as_percent_of_the_mean_size": 0.1, "mean_absolute_difference_in_changes_between_members_as_percent_of_their_mean_size": 13.1}}}, {"quantity": "shift of the named atom's line from the free molecule's, in eV", "methods_and_checks": ["Plane-wave PAW DFT in VASP 6.6.1, as the difference of total energies with and without a core hole, corrected on a surface for the hole's periodic images. Each functional takes the same structure, which r²SCAN+rVV10 in our DFT code relaxed, mostly from a learned potential's proposal. Each element's binding energies are tied to one measured line, so the functionals' agreement on their size shows little, and it's their changes between members that test them. The runs have a frozen core, and on our test molecules r²SCAN's 2p shifts of Al, Si, P and S were on average 6 to 7% larger than all-electron PySCF's, by up to 0.6 eV, and some metals' were off by as large a share or more. A small shift whose initial- and final-state parts nearly cancel can be off by a larger one. A member with unlike atoms of an element gives the sort that its note names. Unless the quantity names an element, that atom can be of another element from one member to the next, as the one that binds comes first. Outside metals each face has its own zero, its vacuum level, so a change of binding energy between faces includes that of their potentials, and spectra wouldn't show it as it stands. Members can differ in their site and coverage, and their own records have the known errors."], "members": [{"member": "SiH2", "note": "2p3/2 of Si in SiH2, bonded to 2 H, and to 4 Mo of the surface; counted from free SiH2's Si bonded to 2 H; its sort is unchecked against measurements", "r²SCAN": -4.55, "RPBE": -4.66, "PBEsol": -4.4}, {"member": "SiH4", "note": "2p3/2 of Si in SiH4, bonded to 4 H, and to 3 Mo of the surface; counted from free SiH4's Si bonded to 4 H; its own record has a doubt; its sort is unchecked against measurements", "r²SCAN": -2.38, "RPBE": -2.53, "PBEsol": -2.22}], "agreement": {"margin": 0.1, "all methods": {"on_each_member's_sign": {"agree": 2, "disagree": 0}, "on_each_pair's_order": {"agree": 1, "disagree": 0}}, "RPBE against r²SCAN": {"on_each_member's_sign": {"agree": 2, "disagree": 0}, "on_each_pair's_order": {"agree": 1, "disagree": 0}, "mean_difference": -0.13, "mean_absolute_difference_as_percent_of_the_mean_size": 3.8, "mean_absolute_difference_in_changes_between_members_as_percent_of_their_mean_size": 1.8}, "PBEsol against r²SCAN": {"on_each_member's_sign": {"agree": 2, "disagree": 0}, "on_each_pair's_order": {"agree": 1, "disagree": 0}, "mean_difference": 0.155, "mean_absolute_difference_as_percent_of_the_mean_size": 4.5, "mean_absolute_difference_in_changes_between_members_as_percent_of_their_mean_size": 0.5}}}, {"quantity": "shift from the substrate's own line, of a surface atom that the species has changed, in eV", "methods_and_checks": ["Plane-wave PAW DFT in VASP 6.6.1, as the difference of total energies with and without a core hole, corrected on a surface for the hole's periodic images. Each functional takes the same structure, which r²SCAN+rVV10 in our DFT code relaxed, mostly from a learned potential's proposal. Each element's binding energies are tied to one measured line, so the functionals' agreement on their size shows little, and it's their changes between members that test them. The runs have a frozen core, and on our test molecules r²SCAN's 2p shifts of Al, Si, P and S were on average 6 to 7% larger than all-electron PySCF's, by up to 0.6 eV, and some metals' were off by as large a share or more. A small shift whose initial- and final-state parts nearly cancel can be off by a larger one. A member with unlike atoms of an element gives the sort that its note names. Unless the quantity names an element, that atom can be of another element from one member to the next, as the one that binds comes first. Outside metals each face has its own zero, its vacuum level, so a change of binding energy between faces includes that of their potentials, and spectra wouldn't show it as it stands. Members can differ in their site and coverage, and their own records have the known errors."], "members": [{"member": "SiH2", "note": "3d5/2 of surface Mo bonded to H and 10 Mo, and to Si of the species; its sort is unchecked against measurements", "r²SCAN": -0.28, "RPBE": -0.28, "PBEsol": -0.29}, {"member": "SiH3", "note": "3d5/2 of surface Mo bonded to H and 10 Mo, and to Si of the species; its sort is unchecked against measurements", "r²SCAN": -0.23, "RPBE": -0.24, "PBEsol": -0.25}, {"member": "SiH4", "note": "3d5/2 of surface Mo bonded to H and 10 Mo, and to Si of the species; its own record has a doubt; its sort is unchecked against measurements", "r²SCAN": -0.23, "RPBE": -0.23, "PBEsol": -0.25}], "agreement": {"margin": 0.1, "all methods": {"on_each_member's_sign": {"agree": 3, "disagree": 0}, "on_each_pair's_order": {"agree": 0, "disagree": 0, "too_close_to_tell": 3}}, "RPBE against r²SCAN": {"on_each_member's_sign": {"agree": 3, "disagree": 0}, "on_each_pair's_order": {"agree": 0, "disagree": 0, "too_close_to_tell": 3}, "mean_difference": -0.00333, "mean_absolute_difference_as_percent_of_the_mean_size": 1.4, "mean_absolute_difference_in_changes_between_members_as_percent_of_their_mean_size": null}, "PBEsol against r²SCAN": {"on_each_member's_sign": {"agree": 3, "disagree": 0}, "on_each_pair's_order": {"agree": 0, "disagree": 0, "too_close_to_tell": 3}, "mean_difference": -0.0167, "mean_absolute_difference_as_percent_of_the_mean_size": 6.8, "mean_absolute_difference_in_changes_between_members_as_percent_of_their_mean_size": null}}}]}